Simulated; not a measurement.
{"material": "GaN/In₀.₁₈₇₅Ga₀.₈₁₂₅N on ZnO(10−10)", "family": "junctions of wurtzite nitrides and oxides", "design": {"substrate": "ZnO", "face": "10-10", "first": "GaN", "second": "In0.1875Ga0.8125N"}, "junction": "GaN/In₀.₁₈₇₅Ga₀.₈₁₂₅N on ZnO(10−10)", "substrate": "ZnO", "face": "10-10", "method": "VASP 6.6.1, with our DFT code for larger cells. Each layer is strained to the substrate's lattice and relaxed in r²SCAN+rVV10. Its band edges are HSE06's, plus the shift that spin–orbit coupling gives the valence edge in r²SCAN. In the second layer, the runs without and with the coupling were repeated with a tighter solver, and the shift is from those. A superlattice of the two, relaxed in r²SCAN, lines them up. An alloy's conduction edge is the centre of its lowest unfolded valley. For the second layer, our DFT code then relaxed the small cell and several random ones of 256 atoms in r²SCAN+rVV10, under the same strain, and calculated their levels in HSE06. The random cells' mean edges take the place of the small cell's. They are lined up with that cell by the mean potential at their atoms. The two programs' energies are matched at the small cell's highest filled and lowest empty levels, and our DFT code's unfolded weights are scaled to match VASP's in the small cell. The superlattice, the spin–orbit shift and the structures that are shown are the small cell's.", "check_against_measurements": {"summary": "Against ten measured wurtzite junctions, all with GaN or ZnO as one side, changes in the barrier for holes were worse than predicting none. That comes from ScAlN on GaN, which missed a second-hand value (Jin et al., 2020, as quoted by Lonergan et al., 2026) by 0.79 eV. Our DFT code gives the same barrier within 0.01, and the cause is unchecked. Scandium was left out of these rules after that was seen. The other nine missed by 0.07 on average, where their measured barriers average only 0.11 and none is over 0.25, so they miss the bar too. Of four barriers for electrons, two came out at about half the measured value, and one at over twice it. Larger barriers are unchecked, and the gaps weren't scored.", "properties": {"barrier for electrons": {"bar": "missed, with only four measured junctions against the six needed, which were 0.18 eV off on barriers that average 0.33", "least_change_taken_as_resolved": "0.35 eV"}, "barrier for holes": {"bar": "missed, with an error in a change of 0.25 eV, or 0.09 without one junction with scandium, where predicting no change has 0.17 and the bar is half of that", "least_change_taken_as_resolved": "0.35 eV"}}, "failed": {"barrier for holes, counting one junction with scandium, which was then left out of the family": "an error in a change of 0.25 eV, against a bar of 0.09 and 0.17 for predicting no change"}}, "limits": "The atoms are at rest and the interfaces abrupt. Each layer is taken as coherent and uniform, whether or not it could be grown so. This method's gaps are mostly too small, by up to about 0.3 eV in cubic III–V compounds, 0.5 in cubic II–VI ones and 0.9 in ZnO, so it can close a narrow gap that is really open. In the second layer, the small cell lines indium up in a chain, which tends to lift and split its top valence levels. That is why the edges are from larger cells. The splitting and the structures that are shown, the superlattice's too, have the chain, and aren't the random alloy's. The random cells' standard errors are only from the scatter between them, and their edges aren't known to have converged with their size. The check against measurements was made without the larger cells or the tighter solver, so it doesn't test those steps.", "definition": "A barrier is the step in energy that a carrier meets in passing from the first layer into the second, as the mean of the superlattice's two interfaces. For electrons it is the second layer's conduction edge less the first's, and for holes the first layer's valence edge less the second's.", "barriers_eV": {"HSE06": {"electrons": -0.424, "holes": -0.057}, "HSE06 with spin–orbit coupling": {"electrons": -0.424, "holes": -0.056}}, "alignment_as_calculated": "of type I, with both carriers in the second layer, though its smaller barrier is near enough to zero for the method's error to change the type", "first_layer": {"material": "GaN", "cell": "four atoms", "unstrained_a_by_Vegards_law_A": 3.182, "mean_strain_in_plane_percent": 1.04, "strain_along_growth_axis_percent": -0.72, "mean_tensile_stress_in_plane_GPa": 4.0, "mean_bond_lengths_A": {"Ga–N": 1.956}, "band_gap_eV": {"HSE06": 3.047, "HSE06 with spin–orbit coupling": 3.047}, "HSE06_valleys_above_conduction_edge_eV": {"Γ": [0.0], "U": [2.27, 2.16, 2.27], "M": [3.37, 2.97, 3.37], "K": [3.2]}, "r2SCAN_splitting_of_top_two_valence_bands_eV": 0.112, "structure_before_relaxing": {"cell_A": [[5.214, 0.0, 0.0], [0.0, 3.228, 0.0], [0.0, -1.614, 2.739]], "symbols": ["Ga", "N", "Ga", "N"], "positions_A": [[1.304, 0.0, 1.826], [3.259, 0.0, 1.826], [3.91, 1.614, 0.913], [0.652, 1.614, 0.913]]}, "structure_after_relaxing": {"cell_A": [[5.214, 0.0, 0.0], [0.0, 3.228, 0.0], [0.0, -1.614, 2.736]], "symbols": ["Ga", "N", "Ga", "N"], "positions_A": [[1.3, 0.0, 1.821], [3.262, 0.0, 1.812], [3.907, 1.614, 0.915], [0.655, 1.614, 0.924]]}}, "second_layer": {"material": "In0.1875Ga0.8125N", "cell": "one special quasirandom structure of 32 atoms, and 6 random cells of 256 for its edges", "unstrained_a_by_Vegards_law_A": 3.25, "mean_strain_in_plane_percent": -0.97, "strain_along_growth_axis_percent": 0.72, "mean_tensile_stress_in_plane_GPa": -3.8, "mean_bond_lengths_A": {"Ga–N": 1.953, "In–N": 2.1}, "band_gap_eV": {"HSE06": 2.566, "HSE06 with spin–orbit coupling": 2.567}, "standard_errors_of_the_random_cells_mean_eV": {"valence_edge": 0.006, "conduction_edge": 0.003, "gap": 0.008}, "small_cells_HSE06_valleys_above_its_own_conduction_edge_eV": {"Γ": [0.0], "U": [2.51, 2.56, 2.51], "M": [3.33, 3.55, 3.33], "K": [3.63]}, "small_cells_r2SCAN_splitting_of_top_two_valence_bands_by_strain_and_its_low_symmetry_eV": 0.134, "small_cells_own_highest_level_above_the_valence_edge_eV": 0.081, "structure_before_relaxing": {"cell_A": [[10.428, 0.0, 0.0], [0.0, 6.456, 0.0], [0.0, -3.228, 5.662]], "symbols": ["In", "N", "Ga", "N", "Ga", "N", "Ga", "N", "In", "N", "Ga", "N", "Ga", "N", "In", "N", "Ga", "N", "Ga", "N", "Ga", "N", "Ga", "N", "Ga", "N", "Ga", "N", "Ga", "N", "Ga", "N"], "positions_A": [[1.304, 0.0, 1.887], [3.259, 0.0, 1.887], [3.91, 1.614, 0.944], [0.652, 1.614, 0.944], [1.304, -1.614, 4.719], [3.259, -1.614, 4.719], [3.91, 0.0, 3.775], [0.652, 0.0, 3.775], [1.304, 3.228, 1.887], [3.259, 3.228, 1.887], [3.91, 4.842, 0.944], [0.652, 4.842, 0.944], [1.304, 1.614, 4.719], [3.259, 1.614, 4.719], [3.91, 3.228, 3.775], [0.652, 3.228, 3.775], [6.518, 0.0, 1.887], [8.473, 0.0, 1.887], [9.124, 1.614, 0.944], [5.866, 1.614, 0.944], [6.518, -1.614, 4.719], [8.473, -1.614, 4.719], [9.124, 0.0, 3.775], [5.866, 0.0, 3.775], [6.518, 3.228, 1.887], [8.473, 3.228, 1.887], [9.124, 4.842, 0.944], [5.866, 4.842, 0.944], [6.518, 1.614, 4.719], [8.473, 1.614, 4.719], [9.124, 3.228, 3.775], [5.866, 3.228, 3.775]]}, "structure_after_relaxing": {"cell_A": [[10.428, 0.0, 0.0], [0.0, 6.456, 0.0], [0.0, -3.228, 5.669]], "symbols": ["In", "N", "Ga", "N", "Ga", "N", "Ga", "N", "In", "N", "Ga", "N", "Ga", "N", "In", "N", "Ga", "N", "Ga", "N", "Ga", "N", "Ga", "N", "Ga", "N", "Ga", "N", "Ga", "N", "Ga", "N"], "positions_A": [[1.317, 0.0, 1.895], [3.45, -0.001, 1.897], [3.977, 1.623, 0.92], [0.521, 1.598, 0.827], [1.242, -1.597, 4.747], [3.204, -1.515, 4.799], [3.924, -0.001, 3.812], [0.592, 0.001, 3.872], [1.261, 3.229, 1.876], [3.379, 3.227, 1.781], [3.977, 4.831, 0.92], [0.521, 4.859, 0.827], [1.242, 1.598, 4.746], [3.204, 1.514, 4.799], [3.922, 3.228, 3.803], [0.618, 3.229, 3.886], [6.5, -0.001, 1.898], [8.456, 0.001, 1.91], [9.044, 1.606, 0.927], [5.929, 1.615, 0.921], [6.546, -1.603, 4.719], [8.472, -1.606, 4.721], [9.084, 0.002, 3.789], [5.882, -0.001, 3.784], [6.549, 3.227, 1.879], [8.498, 3.229, 1.9], [9.044, 4.852, 0.928], [5.928, 4.839, 0.922], [6.546, 1.602, 4.719], [8.472, 1.608, 4.721], [9.084, 3.229, 3.797], [6.038, 3.227, 3.77]]}}, "superlattice_before_relaxing": {"cell_A": [[10.428, 0.0, 0.0], [0.0, 6.456, 0.0], [0.0, 0.0, 22.283]], "symbols": ["Ga", "N", "Ga", "N", "Ga", "N", "Ga", "N", "Ga", "N", "Ga", "N", "Ga", "N", "Ga", "N", "Ga", "N", "Ga", "N", "Ga", "N", "Ga", "N", "Ga", "N", "Ga", "N", "Ga", "N", "Ga", "N", "Ga", "N", "Ga", "N", "Ga", "N", "Ga", "N", "Ga", "N", "Ga", "N", "Ga", "N", "Ga", "N", "Ga", "N", "Ga", "N", "Ga", "N", "Ga", "N", "Ga", "N", "Ga", "N", "Ga", "N", "Ga", "N", "In", "N", "Ga", "N", "Ga", "N", "Ga", "N", "In", "N", "Ga", "N", "Ga", "N", "In", "N", "Ga", "N", "Ga", "N", "Ga", "N", "Ga", "N", "Ga", "N", "Ga", "N", "Ga", "N", "Ga", "N", "In", "N", "Ga", "N", "Ga", "N", "Ga", "N", "In", "N", "Ga", "N", "Ga", "N", "In", "N", "Ga", "N", "Ga", "N", "Ga", "N", "Ga", "N", "Ga", "N", "Ga", "N", "Ga", "N", "Ga", "N"], "positions_A": [[1.3, 0.0, 1.821], [3.262, 0.0, 1.812], [3.907, 1.614, 0.915], [0.655, 1.614, 0.924], [1.3, 4.842, 4.556], [3.262, 4.842, 4.548], [3.907, -0.0, 3.651], [0.655, 0.0, 3.66], [1.3, 3.228, 7.292], [3.262, 3.228, 7.284], [3.907, 4.842, 6.387], [0.655, 4.842, 6.396], [1.3, 1.614, 10.028], [3.262, 1.614, 10.02], [3.907, 3.228, 9.123], [0.655, 3.228, 9.132], [1.3, 3.228, 1.821], [3.262, 3.228, 1.812], [3.907, 4.842, 0.915], [0.655, 4.842, 0.924], [1.3, 1.614, 4.556], [3.262, 1.614, 4.548], [3.907, 3.228, 3.651], [0.655, 3.228, 3.66], [1.3, -0.0, 7.292], [3.262, 0.0, 7.284], [3.907, 1.614, 6.387], [0.655, 1.614, 6.396], [1.3, 4.842, 10.028], [3.262, 4.842, 10.02], [3.907, -0.0, 9.123], [0.655, -0.0, 9.132], [6.514, 0.0, 1.821], [8.476, 0.0, 1.812], [9.121, 1.614, 0.915], [5.869, 1.614, 0.924], [6.514, 4.842, 4.556], [8.476, 4.842, 4.548], [9.121, -0.0, 3.651], [5.869, 0.0, 3.66], [6.514, 3.228, 7.292], [8.476, 3.228, 7.284], [9.121, 4.842, 6.387], [5.869, 4.842, 6.396], [6.514, 1.614, 10.028], [8.476, 1.614, 10.02], [9.121, 3.228, 9.123], [5.869, 3.228, 9.132], [6.514, 3.228, 1.821], [8.476, 3.228, 1.812], [9.121, 4.842, 0.915], [5.869, 4.842, 0.924], [6.514, 1.614, 4.556], [8.476, 1.614, 4.548], [9.121, 3.228, 3.651], [5.869, 3.228, 3.66], [6.514, -0.0, 7.292], [8.476, 0.0, 7.284], [9.121, 1.614, 6.387], [5.869, 1.614, 6.396], [6.514, 4.842, 10.028], [8.476, 4.842, 10.02], [9.121, -0.0, 9.123], [5.869, -0.0, 9.132], [1.317, 0.0, 12.838], [3.45, 6.455, 12.841], [3.977, 1.623, 11.864], [0.521, 1.598, 11.771], [1.242, 4.859, 15.69], [3.204, 4.941, 15.743], [3.924, 6.455, 14.756], [0.592, 0.001, 14.816], [1.261, 3.229, 12.819], [3.379, 3.227, 12.725], [3.977, 4.831, 11.863], [0.521, 4.859, 11.77], [1.242, 1.598, 15.69], [3.204, 1.514, 15.742], [3.922, 3.228, 14.747], [0.618, 3.229, 14.83], [6.5, 6.455, 12.841], [8.456, 0.001, 12.854], [9.044, 1.606, 11.871], [5.929, 1.615, 11.865], [6.546, 4.853, 15.662], [8.472, 4.85, 15.664], [9.084, 0.002, 14.733], [5.882, 6.455, 14.728], [6.549, 3.227, 12.822], [8.498, 3.229, 12.844], [9.044, 4.852, 11.872], [5.928, 4.839, 11.865], [6.546, 1.602, 15.663], [8.472, 1.608, 15.665], [9.084, 3.229, 14.741], [6.038, 3.227, 14.714], [1.317, 3.228, 18.508], [3.45, 3.227, 18.51], [3.977, 4.851, 17.534], [0.521, 4.826, 17.44], [1.242, 1.631, 21.36], [3.204, 1.713, 21.412], [3.924, 3.227, 20.425], [0.592, 3.229, 20.485], [1.261, 0.001, 18.489], [3.379, 6.455, 18.394], [3.977, 1.603, 17.533], [0.521, 1.631, 17.44], [1.242, 4.826, 21.359], [3.204, 4.742, 21.412], [3.922, 6.456, 20.416], [0.618, 0.001, 20.499], [6.5, 3.227, 18.511], [8.456, 3.229, 18.524], [9.044, 4.834, 17.54], [5.929, 4.843, 17.534], [6.546, 1.625, 21.332], [8.472, 1.622, 21.334], [9.084, 3.23, 20.402], [5.882, 3.227, 20.397], [6.549, 6.455, 18.492], [8.498, 0.001, 18.513], [9.044, 1.624, 17.541], [5.928, 1.611, 17.535], [6.546, 4.83, 21.332], [8.472, 4.836, 21.334], [9.084, 0.001, 20.41], [6.038, 6.455, 20.383]]}, "superlattice_after_relaxing": {"cell_A": [[10.428, 0.0, 0.0], [0.0, 6.456, 0.0], [0.0, 0.0, 22.283]], "symbols": ["Ga", "N", "Ga", "N", "Ga", "N", "Ga", "N", "Ga", "N", "Ga", "N", "Ga", "N", "Ga", "N", "Ga", "N", "Ga", "N", "Ga", "N", "Ga", "N", "Ga", "N", "Ga", "N", "Ga", "N", "Ga", "N", "Ga", "N", "Ga", "N", "Ga", "N", "Ga", "N", "Ga", "N", "Ga", "N", "Ga", "N", "Ga", "N", "Ga", "N", "Ga", "N", "Ga", "N", "Ga", "N", "Ga", "N", "Ga", "N", "Ga", "N", "Ga", "N", "In", "N", "Ga", "N", "Ga", "N", "Ga", "N", "In", "N", "Ga", "N", "Ga", "N", "In", "N", "Ga", "N", "Ga", "N", "Ga", "N", "Ga", "N", "Ga", "N", "Ga", "N", "Ga", "N", "Ga", "N", "In", "N", "Ga", "N", "Ga", "N", "Ga", "N", "In", "N", "Ga", "N", "Ga", "N", "In", "N", "Ga", "N", "Ga", "N", "Ga", "N", "Ga", "N", "Ga", "N", "Ga", "N", "Ga", "N", "Ga", "N"], "positions_A": [[1.294, -0.0, 1.829], [3.26, 0.0, 1.793], [3.895, 1.638, 0.916], [0.638, 1.617, 0.963], [1.293, 4.843, 4.549], [3.258, 4.846, 4.548], [3.903, 0.0, 3.641], [0.648, -0.0, 3.66], [1.294, 3.228, 7.264], [3.26, 3.228, 7.289], [3.905, 4.843, 6.387], [0.646, 4.841, 6.376], [1.288, 1.608, 9.973], [3.262, 1.6, 10.038], [3.896, 3.228, 9.139], [0.653, 3.228, 9.087], [1.293, 3.228, 1.843], [3.255, 3.228, 1.842], [3.895, 4.818, 0.916], [0.638, 4.839, 0.963], [1.293, 1.613, 4.549], [3.258, 1.61, 4.548], [3.906, 3.228, 3.665], [0.643, 3.228, 3.668], [1.293, -0.0, 7.259], [3.257, 0.0, 7.278], [3.905, 1.614, 6.387], [0.646, 1.615, 6.376], [1.288, 4.848, 9.973], [3.262, 4.856, 10.038], [3.9, 0.0, 9.116], [0.648, -0.0, 9.077], [6.501, -0.0, 1.786], [8.462, 0.0, 1.789], [9.111, 1.617, 0.896], [5.861, 1.616, 0.87], [6.509, 4.843, 4.547], [8.469, 4.843, 4.539], [9.112, 0.0, 3.636], [5.865, -0.0, 3.635], [6.507, 3.228, 7.303], [8.468, 3.228, 7.29], [9.112, 4.842, 6.384], [5.867, 4.842, 6.393], [6.511, 1.612, 10.049], [8.456, 1.613, 10.032], [9.117, 3.228, 9.135], [5.857, 3.228, 9.151], [6.504, 3.228, 1.793], [8.462, 3.228, 1.795], [9.111, 4.839, 0.896], [5.861, 4.84, 0.87], [6.509, 1.613, 4.547], [8.469, 1.613, 4.539], [9.11, 3.228, 3.641], [5.867, 3.228, 3.641], [6.509, -0.0, 7.299], [8.468, 0.0, 7.286], [9.112, 1.614, 6.384], [5.867, 1.614, 6.393], [6.511, 4.843, 10.049], [8.456, 4.843, 10.032], [9.116, 0.0, 9.13], [5.86, -0.0, 9.145], [1.313, 0.0, 12.829], [3.445, 6.456, 12.86], [3.985, 1.599, 11.861], [0.537, 1.594, 11.726], [1.255, 4.858, 15.7], [3.214, 4.934, 15.74], [3.929, 6.456, 14.765], [0.603, -0.0, 14.819], [1.256, 3.228, 12.797], [3.376, 3.228, 12.681], [3.985, 4.858, 11.861], [0.537, 4.862, 11.726], [1.255, 1.597, 15.7], [3.214, 1.522, 15.74], [3.919, 3.228, 14.716], [0.635, 3.228, 14.826], [6.514, 6.456, 12.877], [8.473, 0.0, 12.877], [9.055, 1.603, 11.889], [5.934, 1.614, 11.92], [6.551, 4.851, 15.675], [8.481, 4.847, 15.674], [9.095, 0.0, 14.748], [5.889, 6.456, 14.752], [6.562, 3.228, 12.851], [8.517, 3.228, 12.861], [9.055, 4.854, 11.889], [5.934, 4.842, 11.92], [6.551, 1.604, 15.675], [8.481, 1.609, 15.674], [9.099, 3.228, 14.753], [6.038, 3.228, 14.732], [1.318, 3.228, 18.543], [3.449, 3.228, 18.503], [3.978, 4.852, 17.532], [0.537, 4.828, 17.459], [1.255, 1.636, 21.415], [3.203, 1.727, 21.389], [3.935, 3.228, 20.407], [0.589, 3.228, 20.535], [1.264, -0.0, 18.532], [3.381, 6.456, 18.401], [3.978, 1.604, 17.532], [0.537, 1.628, 17.459], [1.255, 4.82, 21.415], [3.203, 4.73, 21.388], [3.933, 6.456, 20.426], [0.62, -0.0, 20.562], [6.508, 3.228, 18.501], [8.466, 3.228, 18.518], [9.058, 4.834, 17.544], [5.931, 4.844, 17.539], [6.548, 1.627, 21.314], [8.488, 1.622, 21.323], [9.085, 3.228, 20.391], [5.895, 3.228, 20.378], [6.557, 6.456, 18.486], [8.509, -0.0, 18.512], [9.058, 1.622, 17.544], [5.931, 1.612, 17.539], [6.548, 4.828, 21.314], [8.488, 4.834, 21.323], [9.086, 0.0, 20.407], [6.05, 6.456, 20.37]]}, "run_times": ["r²SCAN+rVV10 relaxation of the 32-atom cell in our DFT code (32 atoms): 33 s on 16 vCPUs (Intel Xeon).", "HSE06 levels of the 32-atom cell in our DFT code (32 atoms): 27 s on 16 vCPUs (AMD EPYC).", "r²SCAN+rVV10 relaxation of a random cell of 256 atoms in our DFT code, 6 runs (256 atoms): 156 to 555 s each on 32 vCPUs (AMD EPYC, Intel Xeon).", "HSE06 levels of a random cell of 256 atoms in our DFT code, 6 runs (256 atoms): 139 to 411 s each on 32 vCPUs (AMD EPYC, Intel Xeon)."]}